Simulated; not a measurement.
{"formula": "K2TlLaF8", "space_group": "P2/m", "property": "band gap", "method": {"name": "HSE06, without phonons or spin–orbit coupling, but for the values that name the coupling", "program": "dft"}, "notes": ["The change that spin–orbit coupling makes to the gap is from HSE06 made self-consistent with it.", "Coordinates of k are in the reciprocal axes of the conventional cell."], "values": {"band_gap_eV": 5.02, "gap_type": "indirect", "valence_top_at": "zone-boundary point k = (0.5, 0, 0)", "conduction_bottom_at": "Γ", "least_direct_gap_eV": 5.05, "least_direct_gap_at": "Γ", "band_gap_with_spin_orbit_eV": 5.03, "gap_type_with_spin_orbit": "direct, or nearly so", "least_direct_gap_with_spin_orbit_eV": 5.03}, "structure": {"cell": {"a": 3.96, "b": 7.904, "c": 6.179, "beta": 90.94}, "sites": [["K", "2i", 0, 0.2382, 0], ["Tl", "1g", 0.5, 0, 0.5], ["La", "1h", 0.5, 0.5, 0.5], ["F", "2m", 0.0157, 0, 0.2977], ["F", "2n", 0.0019, 0.5, 0.7225], ["F", "4o", 0.4906, 0.237, 0.7098]], "relaxed_in": "r²SCAN", "starting_structure": "a calculated one from the Alexandria database"}, "ground_state": {"method": "r²SCAN", "program": "dft", "energy_above_hull_meV_per_atom": 47, "band_gap_eV": 3.6, "band_gap_with_spin_orbit_eV": 3.62, "magnetic_order": "none"}, "notes_on_the_results": {"on_the_method": {"known_error": "In our tests on ten ionic halides to which it gave 4 to 6 eV, HSE06 was 1.1 to 2.6 eV narrower than the measured band gap."}}, "run_times": {"this_property": ["HSE06 single point with band energies (12 atoms, 45 k-points, bands at 8 k-points): 10 s on 16 vCPUs (Intel Xeon).", "HSE06 single point (12 atoms, 24 k-points): 8 s on 16 vCPUs (Intel Xeon).", "HSE06+SOC single point (12 atoms, 24 k-points): 54 s on 16 vCPUs (Intel Xeon).", "Together these used 19 vCPU-minutes."]}}